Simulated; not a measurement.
{"material": "amorphous Ge₄₀Ga₁₁Se₄₉", "family": "infrared chalcogenide glasses", "design": {"base": "Se", "second": "Ga", "second_percent": 11, "third": "Ge", "third_percent": 40, "fourth": null, "fourth_percent": 0}, "nominal_atomic_percent": {"Ga": 11.0, "Ge": 40.0, "Se": 49.0}, "method": "One cell of this glass, which learned potentials quenched from the melt and DFT then relaxed. One cell's values scatter about the glass's. The melts were cooled under a load, which was chosen to bring six trial glasses near their measured densities. So fast a quench leaves more disorder than a real glass has, and the composition may really crystallise or unmix. VASP then calculated the cells in r²SCAN+rVV10 at one k-point, without spin. A cell counts as relaxed if no force is over 0.15 eV/Å. A learned potential proposes how the ions follow a strain or a field, and directions in which it slides are pinned. That can leave one cell's modulus a fifth too high. The moduli are Voigt's averages, an upper bound. Neighbours are counted within 0.4 Å of the sum of their covalent radii but not across four-membered rings, and their means are over the atoms. The mean bond length averages each kind of bond's median. The formation energy is from the elements' crystals and molecules, whose runs had their own cutoff and k-meshes, with no correction. The electrons' responses are plain r²SCAN's. The spectrum is of independent electrons on a finer mesh, with the empty bands raised by HSE06's shift. Tauc's line is fitted where α is 100,000 to 400,000 per cm. The index is at 1550 nm, from that spectrum alone. The index leaves out the defects' absorption, below the Tauc gap or under 0.25 eV in r²SCAN. A nearly gapless cell's index can be a fifth from the others'.", "check_against_measurements": {"summary": "Against measurements on chalcogenide films and glasses, this method's mean error, and its root-mean-square error in a change, were: density 3% low and 4% (32 cases, and 1 with no value); Young's modulus 14% low and 20% (32 cases); index 7% high and 11% (18 cases); dielectric constant κ 4% high and 24% (8 cases, and 2 with no value); Tauc gap 22% low and 29% (27 cases). Over amorphous materials of all sorts, they were 1% high and 2% for 50 bond lengths, and 1% high and 13% for 53 coordination numbers. Between like materials the Tauc gap did no better than predicting no change. There were too few cases to judge dielectric constant κ. No formation energy or thermal conductivity was compared.", "properties": {"density": {"bar": "met", "least_change_taken_as_resolved": "10%"}, "Young's modulus": {"bar": "missed, with an error in a change of 20%, against a bar of 13% and 44% for predicting no change", "least_change_taken_as_resolved": "22%"}, "refractive index": {"bar": "missed, with an error in a change of 11%, against a bar of 3.5% and 22% for predicting no change", "least_change_taken_as_resolved": "13%"}, "mean bond length": {"bar": "missed, with an error in a change of 2.7% among films, against a bar of 2% and 22% for predicting no change", "least_change_taken_as_resolved": "4%"}, "mean coordination number": {"bar": "missed, with an error in a change of 13% (15% among films), against a bar of 10% and 69% for predicting no change", "least_change_taken_as_resolved": "17%"}}, "failed": {"Tauc gap, between like materials": "an error in a change of 29%, against a bar of 9% and 24% for predicting no change"}}, "atoms_in_the_cell": {"Ga": 10, "Ge": 39, "Se": 48}, "density_g_per_cm3": 4.906, "youngs_modulus_gpa": 35.697, "mean_coordination": 3.155, "mean_bond_length_angstrom": 2.531, "formation_energy_ev_per_atom": -0.215, "bulk_modulus_gpa": 25.368, "shear_modulus_gpa": 14.104, "failures": [], "structure_from_the_learned_potential": {"cubic_cell_side_angstrom": 13.56, "positions_angstrom": {"Ga": [[12.156, 2.818, 10.491], [5.757, 6.421, 10.214], [3.269, 6.965, 2.302], [8.099, 13.124, 2.991], [3.501, 4.395, 9.05], [13.274, 5.177, 8.304], [11.371, 3.75, 0.243], [6.482, 5.791, 0.561], [12.359, 11.872, 2.859], [8.489, 8.094, 8.691]], "Ge": [[12.69, 8.9, 6.61], [9.765, 0.078, 13.318], [4.422, 4.331, 4.001], [6.898, 3.3, 7.293], [11.767, 8.333, 10.31], [5.566, 9.751, 7.929], [11.49, 5.03, 6.567], [9.292, 3.852, 6.527], [1.643, 8.607, 13.119], [2.443, 6.126, 12.659], [5.064, 0.824, 8.985], [1.893, 9.903, 9.687], [12.013, 6.636, 3.519], [8.546, 10.746, 6.165], [5.348, 9.853, 3.008], [3.779, 3.894, 0.535], [11.388, 2.181, 3.298], [5.152, 1.853, 12.368], [9.807, 1.787, 5.201], [8.645, 11.122, 10.434], [13.231, 10.11, 13.058], [5.648, 13.147, 5.491], [9.693, 5.538, 3.086], [2.785, 12.527, 11.673], [4.382, 0.552, 2.605], [12.161, 13.263, 9.095], [8.987, 0.847, 8.301], [1.63, 10.591, 4.349], [10.273, 7.255, 13.241], [9.464, 11.136, 12.838], [9.292, 5.506, 11.499], [12.335, 0.299, 13.19], [3.394, 7.985, 6.171], [12.948, 13.271, 4.856], [2.014, 1.764, 6.496], [6.084, 12.116, 0.182], [10.98, 9.577, 0.402], [1.061, 0.024, 8.08], [0.934, 1.732, 4.187]], "Se": [[5.564, 5.335, 8.025], [2.36, 4.678, 2.464], [10.712, 13.236, 5.974], [4.032, 10.308, 5.18], [7.285, 8.476, 6.589], [4.217, 11.74, 1.608], [1.707, 8.713, 1.956], [11.35, 9.716, 2.756], [6.824, 12.102, 7.55], [0.528, 11.783, 6.451], [1.083, 8.057, 5.187], [10.905, 7.287, 5.878], [1.872, 4.24, 7.256], [13.13, 10.629, 10.695], [12.162, 5.996, 0.479], [4.585, 7.266, 0.257], [2.868, 12.26, 9.12], [10.396, 13.38, 2.232], [6.672, 8.633, 10.23], [13.212, 2.301, 0.674], [7.485, 1.259, 4.578], [4.72, 6.862, 4.221], [6.843, 4.93, 11.837], [5.354, 12.913, 11.572], [3.304, 6.509, 10.332], [4.501, 1.726, 6.625], [8.086, 5.111, 4.79], [12.603, 4.354, 4.526], [7.563, 10.926, 3.799], [13.442, 4.766, 10.632], [3.26, 10.026, 11.839], [5.937, 3.886, 1.951], [10.11, 3.098, 11.818], [0.285, 12.162, 0.758], [13.501, 7.65, 8.607], [9.635, 3.375, 1.918], [9.751, 13.322, 10.367], [11.454, 2.081, 8.321], [13.441, 0.785, 11.062], [10.239, 9.766, 8.865], [8.436, 6.982, 1.468], [3.227, 1.439, 0.486], [3.478, 2.335, 10.351], [7.383, 10.207, 0.193], [7.207, 2.268, 9.507], [7.107, 0.507, 0.968], [9.598, 6.01, 9.16], [2.424, 13.341, 3.905]]}}, "structure_relaxed_by_dft": {"cubic_cell_side_angstrom": 13.532, "positions_angstrom": {"Ga": [[12.105, 2.859, 10.398], [5.692, 6.448, 10.196], [3.23, 6.903, 2.342], [8.116, 13.055, 2.973], [3.483, 4.379, 9.068], [13.261, 5.22, 8.247], [11.302, 3.814, 0.144], [6.444, 5.751, 0.497], [12.404, 11.952, 2.903], [8.505, 8.075, 8.72]], "Ge": [[12.644, 8.878, 6.444], [9.718, 0.12, 13.307], [4.55, 4.306, 4.027], [6.889, 3.323, 7.279], [11.83, 8.329, 10.331], [5.591, 9.798, 7.914], [11.478, 5.031, 6.515], [9.279, 3.848, 6.558], [1.538, 8.597, 13.104], [2.417, 6.08, 12.69], [5.063, 0.816, 8.954], [1.942, 9.758, 9.726], [11.916, 6.6, 3.386], [8.62, 10.716, 6.106], [5.338, 9.806, 3.028], [3.661, 3.877, 0.551], [11.451, 2.224, 3.216], [5.134, 1.825, 12.298], [9.807, 1.848, 5.125], [8.692, 11.053, 10.501], [13.172, 10.198, 13.118], [5.617, 13.157, 5.495], [9.587, 5.53, 3.026], [2.745, 12.418, 11.558], [4.361, 0.589, 2.567], [12.175, 13.191, 9.133], [8.97, 0.794, 8.219], [1.594, 10.475, 4.343], [10.158, 7.426, 13.094], [9.526, 11.112, 12.902], [9.153, 5.477, 11.496], [12.314, 0.379, 13.191], [3.415, 7.944, 6.182], [12.9, 13.275, 4.941], [1.985, 1.672, 6.578], [6.036, 12.035, 0.154], [11.01, 9.544, 0.625], [1.114, 13.417, 8.165], [0.902, 1.737, 4.288]], "Se": [[5.526, 5.329, 8.015], [2.362, 4.607, 2.569], [10.639, 13.195, 5.958], [4.018, 10.311, 5.192], [7.313, 8.484, 6.603], [4.199, 11.699, 1.657], [1.7, 8.678, 1.976], [11.481, 9.775, 3.007], [6.918, 12.12, 7.522], [0.504, 11.716, 6.453], [1.132, 7.94, 5.128], [10.831, 7.264, 5.82], [1.882, 4.209, 7.263], [13.173, 10.676, 10.719], [12.053, 6.077, 0.378], [4.525, 7.217, 0.286], [2.984, 12.033, 9.036], [10.402, 13.366, 2.23], [6.641, 8.657, 10.217], [13.204, 2.443, 0.598], [7.47, 1.25, 4.495], [4.758, 6.874, 4.211], [6.631, 4.836, 11.757], [5.322, 12.855, 11.511], [3.233, 6.495, 10.329], [4.507, 1.745, 6.593], [8.024, 5.081, 4.764], [12.627, 4.39, 4.464], [7.617, 10.818, 3.735], [13.34, 4.852, 10.589], [3.289, 9.939, 11.906], [5.892, 3.833, 1.869], [10.059, 3.084, 11.7], [0.346, 12.209, 0.859], [13.513, 7.696, 8.493], [9.604, 3.377, 1.854], [9.698, 13.292, 10.335], [11.544, 2.041, 8.223], [13.397, 0.858, 11.054], [10.266, 9.749, 8.914], [8.311, 6.998, 1.435], [3.17, 1.422, 0.45], [3.414, 2.302, 10.336], [7.37, 10.145, 0.126], [7.165, 2.221, 9.472], [7.121, 0.446, 0.91], [9.526, 5.963, 9.131], [2.43, 13.345, 3.91]]}}, "run_times": ["melt and quench on a learned NEP in LAMMPS, and an anneal on PET-MAD-S 1.6, 6 runs (97 to 103 atoms): 1,045 to 1,122 s each on 4 vCPUs (AMD EPYC, Intel Xeon).", "r²SCAN+rVV10 relaxation in VASP, 6 runs (97 to 103 atoms): 272 to 1,297 s each on 16 vCPUs (AMD EPYC, Intel Xeon).", "r²SCAN response to a field in VASP, 3 runs (97 to 103 atoms): 1,000 to 2,904 s each on 16 vCPUs (AMD EPYC, Intel Xeon).", "r²SCAN+rVV10 force constants in VASP, 3 runs (97 to 103 atoms): 396 to 624 s each on 16 vCPUs (AMD EPYC).", "r²SCAN+rVV10 elastic constants in VASP, 6 runs (97 to 103 atoms): 692 to 1,267 s each on 16 vCPUs (AMD EPYC, Intel Xeon).", "HSE06 levels in VASP, 4 runs (97 to 103 atoms): 129 to 187 s each on 16 vCPUs (AMD EPYC, Intel Xeon).", "r²SCAN optical spectrum in VASP, 4 runs (97 to 103 atoms): 349 to 533 s each on 16 vCPUs (AMD EPYC, Intel Xeon).", "r²SCAN response to a field in VASP, with no result: 75 s on 16 vCPUs (AMD EPYC)."]}